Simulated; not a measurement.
{"material": "amorphous As₃₉Ge₂₆S₃₅", "nominal_atomic_percent": {"As": 39.0, "Ge": 26.0, "S": 35.0}, "how_its_cells_were_made": "A learned potential (a NEP) cooled 6 melts of about 100 atoms (starting temperature 1200 K) at 0.7 K/ps, under 0.3 GPa, and another, PET-MAD, annealed them. VASP, in r²SCAN+rVV10 without spin, then relaxed each glass's atoms and volume at 0 K. The melts were cooled under a load, which was chosen to bring six trial glasses near their measured densities. So fast a quench leaves more disorder than a real glass has, and the composition may really crystallise or unmix.", "cell": "Number 2 of 6. One cell's values scatter about the glass's.", "atoms_in_the_cell": {"As": 40, "Ge": 27, "S": 36}, "structure": {"method": "A learned potential's quench, last relaxed in r²SCAN+rVV10 by our DFT code.", "cubic_cell_side_angstrom": 13.806, "positions_angstrom": {"As": [[5.66, 4.39, 3.48], [1.77, 11.24, 3.44], [8.2, 7.1, 8.26], [8.49, 7.88, 10.58], [1.95, 1.46, 9.37], [7.84, 6.72, 4.89], [6.92, 1.58, 2.3], [7.63, 3.19, 0.58], [12.82, 5.1, 9.69], [8.06, 4.36, 4.09], [4.08, 2.8, 0.8], [5.67, 4.7, 1.03], [13.31, 1.65, 8.98], [10.1, 10.74, 13.0], [2.92, 10.43, 11.89], [1.78, 6.16, 0.04], [0.09, 2.57, 0.6], [4.43, 10.77, 7.27], [12.72, 12.12, 10.7], [2.63, 9.11, 4.32], [11.36, 7.06, 12.3], [5.5, 11.55, 9.35], [1.35, 9.8, 10.1], [10.07, 8.46, 0.1], [9.13, 5.88, 11.99], [12.34, 2.95, 10.85], [4.38, 7.58, 9.55], [13.3, 3.82, 7.69], [0.55, 3.32, 12.12], [5.03, 5.66, 6.56], [3.29, 12.94, 7.09], [5.43, 6.69, 4.35], [2.04, 1.44, 11.82], [10.7, 10.54, 10.64], [8.35, 11.03, 9.69], [9.04, 4.74, 1.9], [3.72, 12.58, 10.8], [5.88, 7.8, 7.64], [1.92, 12.81, 9.13], [10.91, 8.15, 10.14]], "Ge": [[6.55, 13.43, 0.91], [2.85, 9.12, 8.28], [7.32, 1.59, 8.41], [11.8, 3.16, 4.64], [9.65, 9.42, 4.3], [11.89, 8.77, 1.8], [7.82, 11.31, 12.08], [11.25, 13.32, 5.43], [6.9, 11.36, 3.72], [1.39, 12.18, 5.71], [4.14, 11.83, 2.92], [1.44, 5.48, 10.54], [2.01, 4.02, 1.28], [3.35, 2.42, 3.77], [9.0, 0.34, 3.29], [1.27, 7.57, 2.74], [9.1, 13.07, 8.53], [1.86, 4.36, 7.31], [11.89, 6.98, 5.18], [3.87, 3.09, 12.21], [0.42, 1.96, 4.87], [7.82, 4.89, 9.14], [6.19, 2.7, 11.29], [10.91, 3.2, 2.28], [12.08, 12.43, 0.03], [1.28, 8.86, 6.33], [4.96, 9.64, 10.81]], "S": [[8.41, 8.01, 3.11], [4.41, 12.71, 0.86], [10.73, 1.02, 1.85], [3.22, 5.49, 12.17], [7.75, 3.52, 7.39], [7.56, 13.69, 7.0], [3.0, 4.46, 9.21], [11.82, 6.82, 2.97], [12.3, 4.15, 0.81], [10.61, 1.76, 5.88], [10.95, 5.02, 5.74], [1.47, 0.97, 3.2], [0.66, 7.67, 10.53], [10.66, 8.59, 6.08], [9.05, 1.12, 9.77], [5.44, 9.94, 2.9], [9.63, 4.38, 10.37], [6.33, 9.76, 12.66], [13.44, 11.04, 12.52], [8.29, 10.86, 5.36], [10.99, 12.42, 7.66], [6.13, 4.95, 10.55], [5.51, 12.99, 4.34], [7.26, 13.45, 12.59], [11.64, 13.69, 11.89], [0.15, 9.14, 1.24], [13.73, 7.01, 6.44], [3.14, 7.44, 1.26], [2.83, 6.08, 6.19], [5.34, 1.6, 9.35], [0.02, 10.68, 6.69], [13.63, 0.07, 6.08], [2.07, 4.4, 3.44], [11.13, 10.51, 3.05], [8.14, 12.06, 1.93], [2.34, 2.43, 6.17]]}}, "density": {"method": "The volume that VASP's r²SCAN+rVV10 gave after the learned potential's quench.", "known_error": "It was about 4% under the measured density in 32 chalcogenide glasses and films.", "g_per_cm3": 3.86}, "thermal_conductivity": {"method": "Calculated by the harmonic theory of Allen and Feldman, in r²SCAN+rVV10 without spin, by our plane-wave PAW DFT code. That relaxed the cell's atoms again at its volume, to 0.003 eV/Å, and found its force constants by perturbation theory, at 300 eV and Γ. They were interpolated to 4×4×4 wavevectors, with the long-ranged forces of the Born charges. A mode's diffusivity sums its couplings to the others by the heat flux, and we gave that sum's delta function a Gaussian's standard deviation of 0.56 meV, which is four spacings of the lower half of the modes. The modes have Bose–Einstein statistics, and the structure is frozen at every temperature. Anharmonicity, the long free paths of sound waves, any electrons' heat and a film's interfaces are left out.", "known_error": "It usually reads low, and it failed its check on changes. For about 35 chalcogenide glasses and films at room temperature, it gave a median of about 0.75 of the measured value, and 0.6 to 1.15 for eight in ten. Most bulk selenides read about 0.7, as did Ge₂Sb₂Te₅, the best-measured film, while one laboratory's films and two Te-rich glasses mostly read high. It followed the changes among bulk Ge–Ga–Se glasses, but among like tellurides it did worse than assuming none. Other temperatures are unchecked, and many such glasses soften or crystallise below 600 K.", "at_300_k_w_per_m_k": 0.184, "along_x_y_and_z_at_300_k_w_per_m_k": [0.192, 0.188, 0.173], "by_temperature_w_per_m_k": {"100 K": 0.158, "150 K": 0.172, "200 K": 0.179, "250 K": 0.182, "300 K": 0.184, "400 K": 0.187, "500 K": 0.188, "600 K": 0.188}}, "dielectric_response": {"method": "Perturbation theory in r²SCAN+rVV10 by our DFT code, on one shifted k-point, with the ions' part from the harmonic modes at Γ. One soft mode can dominate that part in a cell.", "known_error": "These weren't checked against measurements, and defect levels in a quenched cell's gap can inflate them. In 99 chalcogenide cells the electronic constant was a median 6% above that of a method in VASP, and the static one 9%. In this cell, the program warned that the k-points may be too few for this response.", "electronic_dielectric_constant": 8.95, "static_dielectric_constant": 12.9, "mean_born_charges_e": {"As": 0.08, "Ge": 2.28, "S": -1.8}}, "run_times": ["r²SCAN+rVV10 relaxation, perturbation theory with a field and Allen–Feldman sums in our DFT code (103 atoms): 823 s on 16 vCPUs (AMD EPYC)."]}